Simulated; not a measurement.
{"formula": "EuCO3", "space_group": "Pnma", "property": "Bader charges", "method": {"name": "r²SCAN, with Bader's analysis of the density", "program": "our DFT code", "known_error": "In our tests on over 100 crystals, our DFT code's and VASP's mean charges of an element differed by 0.01 e in the median, and by about 0.3 e at most, in perchlorates, where our DFT code's match a calculation with all the electrons."}, "notes": ["A Bader charge is not an oxidation state: in a salt it's usually smaller, and in an alloy it also counts how the atoms share the space.", "Our own script averages the atoms' charges, and gives any maximum of the density on a bond between two like atoms of a non-metal or metalloid to those atoms.", "The remaining notes are on the crystal's structure and ground state.", "r²SCAN can make the volume of a compound of divalent Eu 5% too small.", "Going by its formulas, the lowest mixture of competing phases holds more trivalent Eu than the crystal does. r²SCAN binds that ion too weakly, and so puts the crystal too low against that mixture, by up to about 120 meV per atom.", "r²SCAN puts europium's filled 4f states too high, so the real gap may be much wider than r²SCAN's.", "r²SCAN can choose the wrong magnetic order, or give one to a crystal that really has none."], "caution": "The crystal's structure or ground state is in some doubt; see the notes after the results.", "structure": {"cell": {"a": 5.95, "b": 5.102, "c": 8.443}, "sites": [["Eu", "4c", 0.2448, 0.25, 0.0842], ["C", "4c", 0.0863, 0.25, 0.7426], ["O", "4c", 0.0955, 0.25, 0.5903], ["O", "8d", 0.0872, 0.0314, 0.8192]], "relaxed_in": "r²SCAN", "starting_structure": "a calculated one from the Materials Project"}, "values": {"mean_charges_e": {"Eu": 1.68, "C": 2.32, "O": -1.33}, "mean_basin_volumes_Å3": {"Eu": 18.2, "C": 2.9, "O": 14.3}}, "ground_state": {"method": "r²SCAN", "program": "our DFT code", "energy_above_hull_meV_per_atom": 0, "magnetic_order": "ferromagnetic"}, "notes_on_the_results": {"notes": ["The remaining notes are on the crystal's structure and ground state.", "Learned potentials relaxed some other structures of this formula and put them higher, and DFT didn't calculate them, so one may still be lower."]}, "run_times": {"this_property": ["Our DFT code, r²SCAN single point with Bader charges (20 atoms, 192 k-points, spin-polarised): 38 s on 16 vCPUs (AMD EPYC)."]}}